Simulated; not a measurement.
{"formula": "Ba3In2O5F2", "space_group": "I4/mmm", "property": "effective masses", "method": {"name": "r²SCAN without spin–orbit coupling or phonons, as the bare bands' conductivity masses, averaged over each edge's carriers at 300 K", "program": "The DFT code and BoltzTraP2 26.3.1", "known_error": "In our tests against HSE06 with spin–orbit coupling, r²SCAN's mean masses were 8% off for the electrons of 12 semiconductors and 13% off for the holes of nine, which were mostly too light."}, "notes": ["A carrier's mass is the harmonic mean over directions.", "The distance to the next band is the least at one k-point, among the states within 0.1 eV of the edge.", "Values are capped at 50 mₑ. A heavier mass is only rough, and the interpolation's noise can make it far too light.", "Coordinates of k are in the reciprocal axes of the conventional cell.", "The remaining notes are on the crystal's structure and ground state.", "The gap of an oxide of Zn, Cd, In or tetravalent Sn in r²SCAN is often half the real one."], "values": {"electron_mass_mₑ": 0.36, "electron_masses_by_direction_mₑ": {"in the ab plane": 0.28, "along c": 1.0}, "electron_density_of_states_mass_mₑ": 0.41, "effective_density_of_conduction_states_at_300_K_per_cm3": 6.6e+18, "conduction_bottom_at": "Γ", "distance_to_the_next_conduction_band_eV": 1.16, "hole_mass_mₑ": 0.83, "hole_masses_by_direction_mₑ": {"in the ab plane": 0.55, "along c": "over 50"}, "hole_density_of_states_mass_mₑ": 2.5, "effective_density_of_valence_states_at_300_K_per_cm3": 1e+20, "valence_top_at": "zone-boundary point k = (0.5, 0.5, 0.5)", "distance_to_the_next_valence_band_eV": 0.0}, "structure": {"cell": {"a": 4.2, "c": 22.723}, "sites": [["Ba", "2a", 0, 0, 0], ["Ba", "4e", 0, 0, 0.1765], ["In", "4e", 0, 0, 0.4081], ["O", "2b", 0, 0, 0.5], ["O", "8g", 0, 0.5, 0.1039], ["F", "4e", 0, 0, 0.2961]], "relaxed_in": "r²SCAN", "starting_structure": "a calculated one from the Materials Project"}, "ground_state": {"method": "r²SCAN", "program": "dft", "energy_above_hull_meV_per_atom": 10, "magnetic_order": "none"}, "notes_on_the_results": {"notes": ["Holes, whose edge lies at the zone-boundary point k = (0.5, 0.5, 0.5): 0.55 mₑ in the ab plane and over 10000 along c, with a harmonic mean of 0.83. Their density-of-states mass, with all bands and valleys, is 2.52 mₑ. Two bands meet at the edge."]}, "run_times": {"this_property": ["r²SCAN single point with band energies, 3 runs (12 atoms, 49 k-points): from 5 s (bands at 1 k-point) to 14 s (bands at 86 k-points) on 4 vCPUs (AMD EPYC), summing to 28 s.", "r²SCAN single point with band energies, 4 runs (12 atoms, 49 k-points): from 7 s (bands at 156 k-points) to 12 s (bands at 320 k-points) on 16 vCPUs, summing to 42 s.", "BoltzTraP2, band interpolation and Boltzmann transport (12 atoms, 3 bands, 337 irreducible k-points): 7 s on 4 vCPUs (Intel Xeon).", "Together these used 14 vCPU-minutes."]}}